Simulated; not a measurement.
{"formula": "CaSnO3", "space_group": "R-3", "property": "band gap", "method": {"name": "HSE06, without phonons or spin–orbit coupling, but for the values that name the coupling", "program": "dft"}, "notes": ["HSE06's band edges were sought on its k-mesh, at points where the ground state's bands lie at or near their edges, and where its own levels pointed to a narrower gap. So a place that symmetry doesn't fix is usually taken from those bands, and is only rough.", "The change that spin–orbit coupling makes to the gap is from HSE06 made self-consistent with it.", "Coordinates of k are in the reciprocal axes of the conventional cell.", "The remaining notes are on the crystal's structure and ground state.", "A real form can lie above another if it is made at high pressure or temperature. DFT can also misrank two forms, as r²SCAN puts rutile above anatase, and hcp Co above bcc."], "structure": {"cell": {"a": 5.502, "c": 15.302}, "sites": [["Ca", "6c", 0, 0, 0.1376], ["Sn", "6c", 0, 0, 0.3456], ["O", "18f", 0.0196, 0.3885, 0.924]], "relaxed_in": "r²SCAN", "starting_structure": "a measured one from the Crystallography Open Database"}, "values": {"band_gap_eV": 4.8, "gap_type": "indirect", "valence_top_at": "near k = (0.1, 0.27, 0.59)", "conduction_bottom_at": "Γ", "least_direct_gap_eV": 5.07, "least_direct_gap_at": "near k = (0.04, −0.01, 0.07)", "band_gap_with_spin_orbit_eV": 4.8, "least_direct_gap_with_spin_orbit_eV": 5.07}, "measured": ["Measured: band gap 4.4 eV (powder, optical absorption)."], "ground_state": {"method": "r²SCAN", "program": "dft", "energy_above_hull_meV_per_atom": 13, "band_gap_eV": 3.79, "band_gap_with_spin_orbit_eV": 3.79, "magnetic_order": "none"}, "notes_on_the_results": {"notes": ["The remaining notes are on the crystal's structure and ground state.", "The crystal lies 13 meV per atom above another structure of this formula, a measured one (COD 9015404) in space group Pnma."], "on_the_method": {"known_error": "In our tests on crystals other than halides to which it gave 4 to 6 eV, HSE06 missed 14 measured band gaps by 0.4 eV on average, nearly always too narrow, and 28 edges of absorption by as much, either way."}}, "run_times": {"this_property": ["HSE06 single point with band energies, 2 runs (10 atoms, bands at 2 k-points): 11 s (3×3×3 k-mesh) and 40 s (50 k-points) on 16 vCPUs.", "HSE06+SOC single point with band energies (10 atoms, 3×3×3 k-mesh, bands at 2 k-points): 36 s on 16 vCPUs (AMD EPYC).", "Together these used 23 vCPU-minutes."]}}